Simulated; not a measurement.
{"formula": "MnPdF6", "space_group": "R-3", "property": "altermagnetism and spin splitting", "method": {"name": "r²SCAN+U (U = 1.7 eV on Mn)", "program": "dft", "known_error": "Its classing of a given order agreed with a second analysis for all 137 antiferromagnets in our tests, so it is as sure as the calculated order and structure."}, "notes": ["These values belong to the calculated collinear order, which may well not be the real one, and another order would have others.", "The remaining notes are on the crystal's structure and ground state.", "r²SCAN+U can choose the wrong magnetic order, or give one to a crystal that really has none."], "caution": "The crystal's structure or ground state is in some doubt; see the notes after the results.", "values": {"is_altermagnet": false, "largest_spin_moment_within_a_sphere_μB": 2.55}, "structure": {"cell": {"a": 4.992, "c": 13.768}, "sites": [["Mn", "3a", 0, 0, 0], ["Pd", "3b", 0, 0, 0.5], ["F", "18f", -0.0352, 0.3349, 0.2569]], "relaxed_in": "r²SCAN+U (U = 1.7 eV on Mn)", "starting_structure": "a calculated one, made by putting other elements into a structure from the Materials Project or the Crystallography Open Database and relaxing it with the learned potential PET-OMat"}, "ground_state": {"method": "r²SCAN+U", "program": "dft", "energy_above_hull_meV_per_atom": 0, "magnetic_order": "antiferromagnetic", "kind_of_order_is_decided_in_this_method": false}, "notes_on_the_results": {"notes": ["In the calculated order, spins are opposed in half of the Mn–Pd pairs at 3.68 Å and in 2/3 of the Mn–Mn pairs at 4.99 Å. The real crystal's pattern can be another.", "It isn't an altermagnet, since a translation takes one spin's atoms to the other's, which makes the two spins' bands the same at every k-point.", "The remaining notes are on the crystal's structure and ground state.", "In its magnetic order, a distortion shifts atoms by up to 0.02 Å, which is averaged out in the structure that is given.", "The crystal has moments on Pd, which has no U, and in our tests on such compounds the gap in r²SCAN+U was typically a third of HSE06's.", "The search for the ground state also went on from the structure and moments of another calculation of this crystal, which had ended lower than its usual starts, and whose times aren't counted here. That calculation began from its own structure, in space group R-3, which may have been a measured one."]}}